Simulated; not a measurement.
{"formula": "CaCoO3", "space_group": "P-1", "property": "Bader charges", "method": {"name": "r²SCAN+U (U = 2.3 eV on Co), with Bader's analysis of the density", "program": "our DFT code", "known_error": "In our tests on over 100 crystals, our DFT code's and VASP's mean charges of an element differed by 0.01 e in the median, and by about 0.3 e at most, in perchlorates, where our DFT code's match a calculation with all the electrons."}, "notes": ["A Bader charge is not an oxidation state: in a salt it's usually smaller, and in an alloy it also counts how the atoms share the space.", "Our own script averages the atoms' charges, and gives any maximum of the density on a bond between two like atoms of a non-metal or metalloid to those atoms.", "The remaining notes are on the crystal's structure and ground state.", "In our tests on oxides, the gap in r²SCAN with a U missed measured ones by 0.5 eV on average, and was about as often too wide as too narrow.", "r²SCAN+U can choose the wrong magnetic order, or give one to a crystal that really has none."], "structure": {"cell": {"a": 4.842, "b": 5.177, "c": 5.26, "alpha": 117.68, "beta": 102.16, "gamma": 90.53}, "sites": [["Ca", "2i", 0.2172, 0.6735, 0.3493], ["Co", "1a", 0, 0, 0], ["Co", "1d", 0.5, 0, 0], ["O", "2i", 0.1986, 0.1097, 0.7969], ["O", "2i", 0.2073, 0.6861, 0.8866], ["O", "2i", 0.3354, 0.1903, 0.3112]], "relaxed_in": "r²SCAN+U (U = 2.3 eV on Co)", "starting_structure": "a calculated one from the Alexandria database"}, "values": {"mean_charges_e": {"Ca": 1.64, "Co": 1.61, "O": -1.08}, "mean_basin_volumes_Å3": {"Ca": 12.0, "Co": 6.6, "O": 12.7}}, "ground_state": {"method": "r²SCAN+U", "program": "our DFT code", "energy_above_hull_meV_per_atom": 100, "magnetic_order": "antiferromagnetic"}, "run_times": {"this_property": ["Our DFT code, r²SCAN+U single point with Bader charges (20 atoms, 189 k-points, spin-polarised): 98 s on 16 vCPUs (AMD EPYC)."]}}